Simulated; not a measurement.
{"formula": "AgAu2", "space_group": "Immm", "property": "Bader charges", "method": {"name": "r²SCAN, with Bader's analysis of the density", "program": "our DFT code", "known_error": "In our tests on over 100 crystals, our DFT code's and VASP's mean charges of an element differed by 0.01 e in the median, and by about 0.3 e at most, in perchlorates, where our DFT code's match a calculation with all the electrons."}, "notes": ["A Bader charge is not an oxidation state: in a salt it's usually smaller, and in an alloy it also counts how the atoms share the space.", "Our own script averages the atoms' charges, and gives any maximum of the density on a bond between two like atoms of a non-metal or metalloid to those atoms.", "Electrons between the atoms, as in an electride, count as an atom's unless the density has a maximum there.", "The values leave out spin–orbit coupling."], "values": {"mean_charges_e": {"Ag": 0.26, "Au": -0.13}, "mean_basin_volumes_Å3": {"Ag": 15.5, "Au": 18.4}}, "structure": {"cell": {"a": 2.885, "b": 4.16, "c": 8.716}, "sites": [["Ag", "2a", 0, 0, 0], ["Au", "4i", 0, 0, 0.3339]], "relaxed_in": "r²SCAN", "starting_structure": "a calculated one from the Alexandria database"}, "ground_state": {"method": "r²SCAN", "program": "our DFT code", "energy_above_hull_meV_per_atom": 4, "magnetic_order": "none"}, "run_times": {"this_property": ["Our DFT code, r²SCAN single point with Bader charges (3 atoms, 4,320 k-points): 21 s on 4 vCPUs (AMD EPYC)."]}}